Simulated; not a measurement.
{"formula": "Ti4C", "space_group": "R-3m", "property": "relaxed structure and formation energy", "method": {"name": "r²SCAN", "program": "dft", "known_error": "On alloys and other crystals with few anions or none in our tests, it missed measured formation enthalpies by 0.05 eV per atom and volumes by 1.5% on average. Its competing phases and elements may have used any of our builds. Put on one zero, their energies agreed within 0.13 meV per atom in nine of ten, but about one magnetic run in fifty ended in another state."}, "notes": ["A learned potential took the relaxation's first steps, and DFT finished it. No distortion of lower symmetry was looked for, except any that an order of spins or orbitals brings, so the crystal may be unstable against one.", "The hull is built from a list of measured and predicted phases of these elements, in the same method. Most of those were relaxed by a learned potential and then loosely by DFT, which in a few left the potential's cell as it was.", "In our tests the cohesive energies of 22 transition metals missed by 0.4 eV per atom on average, and a compound carries its elements' errors in proportion.", "The states at the Fermi level are averaged over about 0.1 eV.", "A label such as Ti1 counts that element's sites, in the structure's order.", "The formation energy is relative to ω-Ti (lower in r²SCAN than its usual form) and graphite.", "Our list of phases has no other structure of this formula, so none was compared."], "caution": "Some of these results are doubtful; see the notes after them.", "values": {"formation_energy_eV_per_atom": -0.372, "energy_above_hull_meV_per_atom": 80, "cohesive_energy_eV_per_atom": 5.64, "band_gap_eV": 0.0, "states_at_fermi_level_per_eV_per_atom": 0.83, "unenhanced_sommerfeld_coefficient_mJ_per_K2_per_mol_of_atoms": 1.96, "density_g_per_cm3": 4.48, "volume_Å3_per_atom": 15.08, "magnetic_order": "antiferromagnetic", "kind_of_order_is_decided_in_this_method": true, "net_moment_μB_per_formula_unit": 0.0, "dimensions_of_bonding": 3, "is_polar": false, "nearest_neighbours_Å": {"Ti–C": 2.1, "Ti–Ti": 2.84}, "neighbours": {"Ti1": "12 Ti (3 at 2.84, 6 at 3.01 and 3 at 3.04 Å) [cuboctahedron]", "Ti2": "3 C at 2.10 Å and 12 Ti (3 at 2.94, 6 at 3.01 and 3 at 3.04 Å)", "C": "6 Ti at 2.10 Å [CTi₆ octahedron]"}, "lowest_mixture_of_other_formulas": [{"formula": "Ti3C2", "space_group": "Fddd", "share_of_atoms": 0.5, "formation_energy_eV_per_atom": -0.903, "structure_is_from": "Alexandria"}, {"formula": "Ti", "share_of_atoms": 0.5}], "energy_above_that_mixture_meV_per_atom": 80}, "structure": {"cell": {"a": 3.009, "c": 28.856}, "sites": [["Ti", "6c", 0, 0, 0.2057], ["Ti", "6c", 0, 0, 0.3744], ["C", "3a", 0, 0, 0]], "relaxed_in": "r²SCAN", "before_relaxation": {"source": "a calculated one from the Alexandria database", "space_group": "C2/m", "cell": {"a": 5.2, "b": 3.016, "c": 9.743, "beta": 99.32}, "sites": [["Ti", "4i", 0.2032, 0, 0.6164], ["Ti", "4i", 0.3712, 0, 0.124], ["C", "2a", 0, 0, 0]]}}, "notes_on_the_results": {"notes": ["The crystal's relaxation began in space group C2/m with 5 atoms in the primitive cell, and ended within 0.03 Å of the higher symmetry of space group R-3m.", "Through its 3 C, Ti2 shares edges with 3 Ti, and corners with 9 Ti (Ti–C–Ti 91 to 180°).", "DFT often gives a metal weak moments that the real one lacks, so this one's may not be real.", "In its magnetic order, a distortion strains the crystal by up to 0.3%, which is averaged out in the structure that is given."]}, "run_times": {"relaxation_and_ground_state": ["The learned potential PET-MAD, first guess at the structure, which DFT may not use (5 atoms): 12 s on 4 vCPUs (AMD EPYC).", "r²SCAN single point, 13 runs: from 5 s (5 atoms, 432 k-points, light settings) to 32 s (10 atoms, 256 k-points, spin-polarised, light settings) on 4 vCPUs, summing to 3.8 min.", "r²SCAN relaxation, 4 runs (5 atoms): from 17 s (576 k-points, 7 steps) to 63 s (576 k-points, spin-polarised, 7 steps) on 4 vCPUs, summing to 2.5 min.", "r²SCAN relaxation (10 atoms, 270 k-points, spin-polarised, 7 steps): 44 s on 16 vCPUs (Intel Xeon).", "r²SCAN relaxation (10 atoms, 640 k-points, spin-polarised, 4 steps): 5 s on one H100 GPU.", "r²SCAN single point with band energies (10 atoms, 640 k-points, bands at 760 k-points, spin-polarised): 37 s on 16 vCPUs (AMD EPYC).", "Together these used 48 vCPU-minutes and 5 s of an H100."]}}